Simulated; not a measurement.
{"formula": "ZnIrF6", "space_group": "P-31c", "property": "altermagnetism and spin splitting", "method": {"name": "r²SCAN", "program": "dft", "known_error": "Its classing of a given order agreed with a second analysis for all 137 antiferromagnets in our tests, and r²SCAN overstated the largest splitting by 40% in the one metal that we set against photoemission (Yang et al., arXiv:2405.12575)."}, "notes": ["These values belong to the calculated collinear order, which may well not be the real one, and another order would have others.", "In the calculated order, spins are opposed in all of the Ir–Ir pairs at 4.66 Å and in none at 4.93 Å. The real crystal's pattern can be another.", "The remaining notes are on the crystal's structure and ground state.", "With spin–orbit coupling a gap in r²SCAN is usually too narrow, so it needn't be nearer the real one than the gap without.", "The magnetic orders were compared without spin–orbit coupling, which is strong on Ir, and can change which is lowest.", "r²SCAN can choose the wrong magnetic order, or give one to a crystal that really has none."], "caution": "Some of these results are doubtful; see the notes after them.", "values": {"is_altermagnet": true, "largest_spin_moment_within_a_sphere_μB": 0.52, "wave_type": "g", "mean_splitting_in_the_top_1_eV_of_filled_states_eV": 0.006, "mean_splitting_in_the_bottom_1_eV_of_empty_states_eV": 0.0, "largest_splitting_in_those_filled_states_eV": 0.037, "is_clearly_below_other_sorts_of_order": false, "best_other_order_less_best_altermagnet_meV_per_magnetic_atom": 0.0}, "structure": {"cell": {"a": 4.929, "c": 9.323}, "sites": [["Zn", "2c", "1/3", "2/3", 0.25], ["Ir", "2b", 0, 0, 0], ["F", "12i", 0.011, 0.3246, 0.1228]], "relaxed_in": "r²SCAN", "starting_structure": "a calculated one from the Alexandria database"}, "ground_state": {"method": "r²SCAN", "program": "dft", "energy_above_hull_meV_per_atom": 6, "magnetic_order": "antiferromagnetic"}, "notes_on_the_results": {"notes": ["It is an altermagnet, of g-wave type. No translation or inversion takes one spin's atoms to the other's, but a twofold rotation does. So the two spins' bands are split, with a sign that changes across four surfaces through Γ. Of the orders that were searched, the best that isn't an altermagnet lies within 1 meV per Ir of it, which is too close to rank. That compares the best order of each sort on the structure and k-points of the search's rougher runs, and so leaves out what each gains by relaxing. An order that alternates from cell to cell is no altermagnet. For each of the 3 distinct ways to double the cell, the one that is most like this order was also run, with no atom moved from this order's own relaxed structure. The lowest of those, which alternates across the (100) planes, lies within 1 meV per Ir of it, which is too close to rank. The energy that is given for the best other order counts the lowest of the doubled cells too.", "The splittings leave out spin–orbit coupling, and are between each band and the same band of the other spin at its k-point. A mean splitting is over a mesh of 1,009 k-points that is skewed to keep off the planes where symmetry allows no splitting. The largest splitting found in the top 1 eV of the filled states is 0.037 eV, between −0.37 and −0.33 eV from the valence top, at a point near k = (0.32, −0.01, 0.23). Bands are paired in order of energy, which understates a splitting where they cross. Here k is in the reciprocal axes of the conventional cell. Spin–orbit coupling can quench or turn the moments of Ir, so the real order is unsure.", "The remaining notes are on the crystal's structure and ground state.", "The crystal lies 6 meV per atom above another structure of this formula, one built by analogy with a form of ZnRhF₆, in space group R-3.", "Without a U, the gap in r²SCAN of a compound with moments on an open d shell can be several times too narrow.", "Spin–orbit coupling takes the ground state's largest spin moment from 0.52 to 0.30 μB."]}, "run_times": {"this_property": ["r²SCAN single point with band energies (16 atoms, 256 k-points, bands at 504 k-points, spin-polarised): 35 s on 16 vCPUs (AMD EPYC).", "r²SCAN single point, 4 runs (spin-polarised): from 8 s (16 atoms, 144 k-points) to 23 s (32 atoms, 72 k-points) on 16 vCPUs (AMD EPYC), summing to 60 s.", "Together these used 25 vCPU-minutes."]}}